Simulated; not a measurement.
{"formula": "CaLaRhCu", "space_group": "Amm2", "property": "optical response and colour of a metal", "method": {"name": "r²SCAN", "program": "dft", "known_error": "In our tests on 21 metals, its reflectance near 633 nm missed the measured one by 4 percentage points in the median, but by 19 to 28 in copper, TiN and AuAl₂, and in an earlier test by 38 in VN."}, "notes": ["The spectrum is that of independent particles, without local fields or spin–orbit coupling. The free electrons' damping isn't calculated, but taken as 0.1 eV. The transitions between bands are smeared by 0.1 eV, and their lifetimes, which would smooth peaks and dips, are left out.", "A reflectance is a flat surface's at normal incidence, and the colour is that of its mirror reflection in daylight. They and ε are means over polarisations. The film is free-standing and has that mean ε, and the sunlight is AM1.5G. The sphere is far smaller than the wavelength, and a value for a range is a mean over photon energy. The dip is the lowest clear local minimum from 390 to 750 nm, and its place is only rough.", "r²SCAN puts the filled d bands of Cu too high, so any transitions from them begin too low, in a true metal by some tenths of an eV. r²SCAN misplaces the f levels of La, so the transitions from or to them are unreliable.", "The lowest plasmon is taken as the first energy at which ε₁ rises through zero with an ε₂ under 2, or under 5 if that zero is sharp. The strongest peak of energy loss can lie far higher. Over 8 eV ε₁ often grazes zero, so the plasmon can be many eV wide, and another zero could have counted. Its energy hasn't been tested against measurement."], "values": {"unscreened_plasma_energy_of_free_electrons_eV": 3.53, "least_unscreened_plasma_energy_over_polarisations_eV": 2.76, "polarisation_of_plasmon_and_onset": "along a", "lowest_plasmon_eV": 9.31, "interband_onset_eV": null, "reflectance_percent": {"450 nm": 45, "550 nm": 53, "633 nm": 58, "650 nm": 57}, "permittivity_at_633_nm": {"ε1": -1.9, "ε2": 19}, "dip_in_reflectance": {"wavelength_nm": 440, "reflectance_percent": 45}, "interband_ε2": {"0.5 eV": 47, "0.75 eV": 37, "1 eV": 23, "1.25 eV": 21, "1.5 eV": 17, "2 eV": 18, "3 eV": 13, "5 eV": 5.2}, "plasmonic_quality_−ε1/ε2_at_633_nm": 0.1, "colour_CIELAB": {"L*": 78, "a*": 2, "b*": 8, "C*": 8}, "sunlight_absorbed_by_an_opaque_piece_percent": 45, "daylight_through_a_10_nm_film_percent": 31, "width_of_hyperbolic_range_eV": 0.0, "absorption_of_a_small_sphere_in_water_um2_per_um3": {"400 to 700 nm": 20, "700 to 1350 nm": 5.3}, "mean_interband_ε2_from_800_to_2500_nm": 29}, "structure": {"cell": {"a": 4.602, "b": 4.025, "c": 10.301}, "sites": [["Ca", "2a", 0, 0, 0], ["La", "2b", 0.5, 0, 0.2773], ["Rh", "2b", 0.5, 0, 0.5854], ["Cu", "2a", 0, 0, 0.7052]], "relaxed_in": "r²SCAN", "starting_structure": "a calculated one from the Alexandria database"}, "ground_state": {"method": "r²SCAN", "program": "dft", "energy_above_hull_meV_per_atom": 74, "magnetic_order": "none"}, "notes_on_the_results": {"notes": ["The free electrons' plasma energy is 3.53 eV (4.3 along a, 3.4 along b and 2.8 along c). The plasmon is given for light polarised along a, where the crystal conducts best. That polarisation's ε₁ first rises through zero at 6.35 eV, but with an ε₂ of 2.5 that is too damped to count as a plasmon. With such a loss a zero counts only if its width is under a fifth of its energy, and this one's width is 4.36 eV. The lowest zero that is sharp, or has little loss, is the plasmon at 9.31 eV.", "Up to 8 eV, the mean ε₂ of the transitions between bands has a local peak of 50 at 0.6 eV. For light polarised along a, the ε₂ of the transitions between bands is already over 1 at 0.3 eV, the lowest energy that is looked at, so no onset is given. A clear window, in which it stays under 1 just above the plasmon, is looked for only where the plasmon lies under 5 eV.", "At 633 nm, by axis, ε is −10 + 13i along a, −1.1 + 21i along b and 5.7 + 22i along c. Depending on the polarisation, it reflects 66% along a, 56% along b and 52% along c, a contrast of 14 points.", "The absorption of a small sphere of it in water has no strong, clear peak between 0.5 and 5 eV, but rises to 99 μm² per μm³ by 5 eV. The sphere's plasmon needs ε₁ near −3.5 and a small ε₂.", "From 0.39 eV to 2.97 eV, ε₁ is negative for one polarisation and positive for another, and that is the widest of several such stretches. But to count as hyperbolic it has to be larger in size than ε₂ in both, and no such range is 0.05 eV wide. Within that stretch it comes nearest at 1.60 eV, where ε is −11 + 14i along a, 8.3 + 21i along b and 12 + 16i along c.", "The remaining notes are on the crystal's structure and ground state.", "Another structure of this formula, one from Alexandria in space group Amm2 too but with its atoms arranged differently, lies 45 meV per atom below the crystal."]}, "run_times": {"this_property": ["r²SCAN single point with independent-particle optics (4 atoms, 756 k-points, 378-point k-mesh for the optics, 80 bands, k·p interpolation between the k-points): 2.0 min on 4 vCPUs (Intel Xeon)."]}}